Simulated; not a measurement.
{"formula": "Cs2KBP2", "space_group": "C2/m", "property": "refractive index and optical absorption", "method": {"name": "r²SCAN+rVV10 by independent particles, moved to HSE06's gap, without excitons, local fields, phonons or spin–orbit coupling", "program": "dft", "known_error": "In our tests on 54 crystals with direct gaps over 1.2 eV, it missed the refractive index measured below the gap by 3% on average, while Abbe numbers were about a quarter too high, and absorption near the edge was often only half the measured."}, "notes": ["Local fields, which are strong in a molecule or a molecular ion, would lower the index most along its bonds, and can halve the birefringence.", "The onsets share the error of HSE06's gap. In our tests on 150 semiconductors to which it gave 1 to 4 eV, HSE06 missed the measured gap by 0.3 eV on average, and was up to about 1 eV too narrow in ionic ones.", "The remaining notes are on the crystal's structure and ground state.", "The gap in r²SCAN+rVV10 is typically 20 to 30% too narrow, by our tests."], "structure": {"cell": {"a": 13.274, "b": 5.456, "c": 13.108, "beta": 119.03}, "sites": [["Cs", "4i", 0.3213, 0, 0.4083], ["Cs", "4i", 0.4846, 0, 0.8202], ["K", "4i", 0.2032, 0, 0.8643], ["B", "2a", 0, 0, 0], ["B", "2c", 0, 0, 0.5], ["P", "4i", 0.0288, 0, 0.3812], ["P", "4i", 0.1523, 0, 0.085]], "relaxed_in": "r²SCAN+rVV10", "starting_structure": "a calculated one from the Alexandria database"}, "values": {"refractive_index_at_long_wavelengths": 2.13, "electronic_permittivity": 4.54, "refractive_index_at_589_nm": 2.36, "refractive_index_at_589_nm_by_polarisation": {"along b": 2.08, "nearly perpendicular to the ab plane": 2.44, "at 10° from a": 2.53}, "birefringence_at_long_wavelengths": 0.278, "birefringence_at_589_nm": 0.456, "abbe_number": null, "onset_of_direct_absorption_at_1_per_μm_eV": 2.73, "onset_above_band_gap_eV": 0.15, "onset_of_direct_absorption_at_10_per_μm_eV": 2.92, "direct_absorption_at_589_nm_per_μm": 0, "efficiency_of_an_ideal_solar_cell_0.5_μm_thick_by_direct_absorption_percent": 8.3}, "ground_state": {"method": "r²SCAN+rVV10", "program": "dft", "energy_above_hull_meV_per_atom": 14, "magnetic_order": "none"}, "notes_on_the_results": {"notes": ["Every transition is moved up by 0.43 eV, which makes the least direct gap 2.58 eV, as in HSE06. That is also its band gap.", "The transition across r²SCAN+rVV10's least direct gap, at Γ, is forbidden or nearly so: its Kane energy 2|p|²/m is under 0.01 eV. The first transition at that point whose mean Kane energy is 1 eV or more lies 1.40 eV higher.", "Some polarisation reaches 1 per μm at 2.70 eV, and at 2.78 eV all of them do, a spread of 0.08 eV. The first polarisation lies at 11° from a and the last at 57° from c, 72° apart.", "Up to 10 eV, the mean ε₂, smoothed by 0.1 eV, has peaks of 5.9 at 3.2 eV, 5.2 at 4.0 eV, 4.4 at 5.0 eV and 3.7 at 7.0 eV.", "The mean index rises by 0.2843 from 656 to 486 nm, for an Abbe number of 4.8, which doesn't count, since the crystal absorbs at or near those wavelengths.", "Sunlight (AM1.5G) offers 5.3 mA/cm² above the band gap of 2.58 eV, of which a film 500 nm thick on a mirror, with no reflection at its front, absorbs 4.0. With only the radiative loss of a perfect absorber with that gap, a film's efficiency would be 8.3%."]}, "run_times": {"this_property": ["HSE06 single point with band energies (12 atoms, 25 k-points, bands at 8 k-points): 18 s on 16 vCPUs (AMD EPYC).", "r²SCAN+rVV10 single point with independent-particle optics (12 atoms, 50 k-points, 111 bands, k·p interpolation between the k-points): 86 s on 4 vCPUs (Intel Xeon).", "r²SCAN+rVV10 single point with independent-particle optics (12 atoms, 50 k-points, 1 k-point for the optics, 25 empty bands): 51 s on 4 vCPUs (Intel Xeon).", "Together these used 14 vCPU-minutes."]}}